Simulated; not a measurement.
{"formula": "Mg2Ru2As", "space_group": "P4/mbm", "property": "relaxed structure and formation energy", "method": {"name": "r²SCAN", "program": "dft", "known_error": "On compounds other than oxides and halides in our tests, it missed measured formation enthalpies by 0.06 eV per atom and volumes by 1.6% on average. Its competing phases and elements may have used any of our builds. Put on one zero, their energies agreed within 0.13 meV per atom in nine of ten, but about one magnetic run in fifty ended in another state."}, "notes": ["A learned potential took the relaxation's first steps, and DFT finished it. No distortion of lower symmetry was looked for, except any that an order of spins or orbitals brings, so the crystal may be unstable against one.", "The hull is built from a list of measured and predicted phases of these elements, in the same method. Most of those were relaxed by a learned potential and then loosely by DFT, which in a few left the potential's cell as it was.", "In our tests the cohesive energies of 22 transition metals missed by 0.4 eV per atom on average, and a compound carries its elements' errors in proportion.", "The states at the Fermi level are averaged over about 0.1 eV.", "The formation energy is relative to hcp Mg, hcp Ru and black As (not its usual form).", "Our list of phases has no other structure of this formula, so none was compared."], "structure": {"cell": {"a": 6.197, "c": 4.313}, "sites": [["Mg", "4g", 0.1631, 0.6631, 0], ["Ru", "4h", 0.3545, 0.8545, 0.5], ["As", "2b", 0, 0, 0.5]], "relaxed_in": "r²SCAN", "before_relaxation": {"source": "a calculated one from the Alexandria database", "space_group": "P4/mbm", "cell": {"a": 6.25, "c": 4.343}, "sites": [["Mg", "4g", 0.1627, 0.6627, 0], ["Ru", "4h", 0.3543, 0.8543, 0.5], ["As", "2b", 0, 0, 0.5]]}}, "values": {"formation_energy_eV_per_atom": -0.296, "energy_above_hull_meV_per_atom": 124, "cohesive_energy_eV_per_atom": 4.07, "band_gap_eV": 0.0, "states_at_fermi_level_per_eV_per_atom": 0.28, "unenhanced_sommerfeld_coefficient_mJ_per_K2_per_mol_of_atoms": 0.67, "density_g_per_cm3": 6.53, "volume_Å3_per_atom": 16.56, "magnetic_order": "none", "dimensions_of_bonding": 3, "is_polar": false, "nearest_neighbours_Å": {"Ru–As": 2.37, "Mg–Ru": 2.73}, "neighbours": {"Mg": "6 Ru (2 at 2.73 and 4 at 2.88 Å), 5 Mg (1 at 2.86 and 4 at 3.28 Å) and 4 As at 3.17 Å", "Ru": "2 As at 2.37 Å, 1 Ru at 2.55 Å and 6 Mg (2 at 2.73 and 4 at 2.88 Å)", "As": "4 Ru at 2.37 Å and 8 Mg at 3.17 Å"}, "lowest_mixture_of_other_formulas": [{"formula": "Mg3As2", "space_group": "Ia-3", "share_of_atoms": 0.5, "formation_energy_eV_per_atom": -0.794, "structure_is_from": "the Materials Project"}, {"formula": "Ru", "share_of_atoms": 0.333}, {"formula": "Mg3Ru2", "space_group": "P4_132", "share_of_atoms": 0.167, "formation_energy_eV_per_atom": -0.138, "structure_is_from": "the Materials Project"}], "energy_above_that_mixture_meV_per_atom": 124}, "notes_on_the_results": {"notes": ["Through its 4 As, Mg shares edges with 8 Mg, and corners with 12 Mg (Mg–As–Mg 118 to 180°). That count leaves out Ru.", "No lower state came from starting with parallel spins.", "Its electrons could fill whole bands, but these overlap the next by at least 1.40 eV."]}, "run_times": {"relaxation_and_ground_state": ["The learned potential PET-MAD, first guess at the structure, which DFT may not use (10 atoms): 9 s on 4 vCPUs (Intel Xeon).", "r²SCAN single point, 5 runs (10 atoms): from 7 s (180 k-points, light settings) to 15 s (512 k-points) on 4 vCPUs, summing to 59 s.", "r²SCAN relaxation (10 atoms, 216 k-points, 6 steps): 24 s on 4 vCPUs (AMD EPYC).", "r²SCAN single point with band energies (10 atoms, 300 k-points, bands at 153 k-points): 7 s on 16 vCPUs (AMD EPYC).", "Together these used 8.0 vCPU-minutes."]}}